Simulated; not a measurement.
{"formula": "WMo2Se6", "space_group": "P3m1", "property": "Seebeck coefficient against doping and temperature", "of": {"carriers": "electrons"}, "method": {"name": "Boltzmann equation at a constant relaxation time, on r²SCAN's bands with spin–orbit coupling and without rVV10", "program": "The DFT code and BoltzTraP2 26.3.1", "known_error": "In our only tests with gaps over 1 eV in r²SCAN, on three oxides and TiCoSb, whose gaps reach 2.2 eV, it fell short of all 14 measured coefficients, typically by a third. Our checks add no k-points between the lines that a note describes, so a value can occasionally be off by several times what they show, above all where many bands cross near an edge, as in a supercell."}, "notes": ["Each mass is that of one parabolic band with as many electrons and the same conductivity or Seebeck coefficient. Those are of the electrons alone, and count the undoped crystal's own among them.", "The values without an axis are for grains of all orientations side by side.", "While one sign of carrier conducts, the coefficient depends on how the relaxation time changes with energy, and not on its length. The second set of values has scattering in proportion to the density of states, which in doped crystals missed measurements by more, nearly always falling short, and sometimes had the wrong sign.", "The highest power factor is sought among the dopings of 10¹⁷ to 10²¹ per cm³ that give the coefficient the carriers' own sign, and leave the Fermi level within 0.5 eV of the gap.", "Doping only moves the Fermi level in the static crystal's bands, which is crude at 10²¹ per cm³. Phonon drag and polarons are left out, and whether the crystal can be so doped or so heated isn't calculated."], "caution": "Some of these results are doubtful; see the notes after them.", "values": {"net_doping_per_cm3": [1e+18, 1e+19, 1e+20, 1e+21], "seebeck_coefficient_microvolt_per_K": {"300 K": [-595, -399, -216, -76], "600 K": [-699, -501, -306, -129], "900 K": [-558, -549, -354, -166]}, "seebeck_coefficient_with_scattering_by_density_of_states_microvolt_per_K": {"300 K": [-504, -309, -135, -48], "600 K": [-623, -426, -235, -82], "900 K": [-182, -478, -292, -114]}, "seebeck_coefficient_by_axis_microvolt_per_K": {"a": {"300 K": [-609, -413, -230, -82], "600 K": [-710, -512, -316, -133], "900 K": [-545, -553, -359, -167]}, "c": {"300 K": [-554, -357, -168, -21], "600 K": [-644, -446, -251, -96], "900 K": [-649, -518, -324, -160]}}, "conductivity_over_relaxation_time_1e18_per_ohm_m_s": {"300 K": [0.038, 0.38, 3.6, 29], "600 K": [0.031, 0.31, 3.0, 26], "900 K": [0.033, 0.26, 2.5, 22]}, "conductivity_over_relaxation_time_by_axis_1e18_per_ohm_m_s": {"a": {"300 K": [0.043, 0.43, 4.2, 39], "600 K": [0.038, 0.38, 3.8, 35], "900 K": [0.043, 0.33, 3.3, 30]}, "c": {"300 K": [0.029, 0.29, 2.5, 8.9], "600 K": [0.015, 0.15, 1.4, 8.0], "900 K": [0.012, 0.1, 0.98, 7.3]}}, "undoped_seebeck_coefficient_microvolt_per_K": {"600 K": -33, "900 K": -13}, "undoped_seebeck_coefficient_with_scattering_by_density_of_states_microvolt_per_K": {"600 K": 544, "900 K": 398}, "undoped_seebeck_coefficient_by_axis_microvolt_per_K": {"a": {"600 K": 41, "900 K": 24}, "c": {"600 K": -711, "900 K": -419}}, "undoped_conductivity_over_relaxation_time_1e18_per_ohm_m_s": {"600 K": 0.00043, "900 K": 0.021}, "undoped_conductivity_over_relaxation_time_by_axis_1e18_per_ohm_m_s": {"a": {"600 K": 0.00059, "900 K": 0.029}, "c": {"600 K": 0.00013, "900 K": 0.0053}}, "undoped_carriers_of_each_sign_per_cm3": {"600 K": 6900000000000000.0, "900 K": 3.9e+17}, "fermi_level_above_the_conduction_band_bottom_eV": {"300 K": [-0.11, -0.05, 0.02, 0.14], "600 K": [-0.29, -0.17, -0.04, 0.11], "900 K": [-0.48, -0.31, -0.13, 0.08]}, "conductivity_mass_in_electron_masses": {"300 K": [0.74, 0.74, 0.78, 0.98], "600 K": [0.92, 0.92, 0.94, 1.1], "900 K": [1.1, 1.1, 1.1, 1.3]}, "seebeck_mass_in_electron_masses": {"300 K": [2.2, 2.2, 2.4, 2.6], "600 K": [2.5, 2.5, 2.5, 2.5], "900 K": [2.4, 2.4, 2.4, 2.4]}, "highest_power_factor_over_relaxation_time_1e10_W_per_m_K2_s": {"300 K": 21, "600 K": 45, "900 K": 61}, "doping_at_that_power_factor_per_cm3": {"300 K": 4e+20, "600 K": 6e+20, "900 K": 9e+20}, "seebeck_coefficient_at_that_power_factor_microvolt_per_K": {"300 K": -131, "600 K": -162, "900 K": -175}, "gap_of_these_bands_eV": 1.03}, "structure": {"cell": {"a": 3.303, "c": 20.275}, "sites": [["W", "1a", 0, 0, 0], ["Mo", "1a", 0, 0, 0.3535], ["Mo", "1b", "1/3", "2/3", 0.6765], ["Se", "1a", 0, 0, 0.5947], ["Se", "1a", 0, 0, 0.7583], ["Se", "1b", "1/3", "2/3", 0.0821], ["Se", "1b", "1/3", "2/3", 0.2718], ["Se", "1b", "1/3", "2/3", 0.4353], ["Se", "1b", "1/3", "2/3", 0.9179]], "relaxed_in": "r²SCAN+rVV10", "starting_structure": "a calculated one from the Alexandria database"}, "ground_state": {"method": "r²SCAN+rVV10", "program": "dft", "energy_above_hull_meV_per_atom": 9, "magnetic_order": "none"}, "notes_on_the_results": {"notes": ["The undoped crystal's own electrons and holes change the coefficient by 10 μV/K or more up to 10¹⁸ per cm³ at 900 K, and the second set's often at heavier doping and lower temperature too. Those values hang on the gap, and on giving electrons and holes the same relaxation time. r²SCAN usually makes a gap too narrow. HSE06 gives these bands a gap of 1.30 eV.", "The bands have a gap of 1.03 eV, against a gap of 1.10 eV without spin–orbit coupling.", "The sums count the calculated bands' states within 1.2 eV of the band edges, with BoltzTraP2's limit on the Fermi function's argument (fd._FD_XMAX) set to 60. For the second set, our script finds the mean squared velocity at each energy in bins of 0.005 meV, on up to eight randomly shifted k-meshes.", "BoltzTraP2 interpolated the bands from 474 k-points that symmetry leaves distinct, and misses further points near the edges by about 1 meV. The crystal's lattice planes lie up to 20.3 Å apart, so each k-point near a band edge was put on a line of 16 across the zone, at right angles to those planes. As a check, the sums were repeated with lines of half as many, and with a Fourier series that is smoother from one line to the next, each time with other random shifts. That changes the given tables of Seebeck coefficients and conductivities by 2% or less, with a coefficient's size taken as at least 86 μV/K and at most 500.", "The undoped values hang on the gap, and the coefficient above all on the assumption that electrons and holes have the same relaxation time. At 600 and 900 K the two sets disagree even in its sign, so the bands alone don't settle it. At 600 K they hold only for a perfect crystal, since a real one's defects can outnumber so few carriers. At 300 K so few carriers cross the gap that they aren't given.", "The remaining notes are on the crystal's structure and ground state.", "At its size, the gap in r²SCAN+rVV10 is typically 20 to 40% too narrow, by our tests, and can be under half the real one."]}, "run_times": {"this_property": ["r²SCAN single point, 2 runs (9 atoms): 16 s (98 k-points) and 16 s (242 k-points) on 4 vCPUs (AMD EPYC).", "r²SCAN single point with band energies, 2 runs (9 atoms, 98 k-points): 14 s (bands at 20 k-points) and 17 s (bands at 47 k-points) on 4 vCPUs (AMD EPYC).", "r²SCAN+SOC single point with band energies, 3 runs (9 atoms, 98 k-points): from 15 s (bands at 23 k-points) to 36 s (bands at 88 k-points) on 16 vCPUs (AMD EPYC), summing to 68 s.", "r²SCAN+SOC single point with band energies, 2 runs (9 atoms, 98 k-points): 5.2 min (bands at 185 k-points) and 7.9 min (bands at 184 k-points) on 4 vCPUs (Intel Xeon).", "BoltzTraP2, band interpolation and Boltzmann transport, 3 runs (9 atoms, 20 bands): from 26 s (242 irreducible k-points) to 62 s (474 irreducible k-points) on 4 vCPUs (AMD EPYC), summing to 2.3 min.", "Together these used 84 vCPU-minutes."]}}